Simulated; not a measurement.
{"formula": "NiRh3", "space_group": "P4/mmm", "property": "magnetic ground state among collinear orders", "method": {"name": "r²SCAN", "program": "dft", "known_error": "On metals of V to Ni other than oxides and halides in our tests, it told rightly whether a magnet has a net moment or is an antiferromagnet in 82 of 96, made strong magnets' net moments 14% too large on average, and gave moments to 13 of 22 that have no magnetic order. Its competing phases and elements may have used any of our builds. Put on one zero, their energies agreed within 0.13 meV per atom in nine of ten, but about one magnetic run in fifty ended in another state."}, "notes": ["The moments are spins alone, and a site's is that within a sphere whose radius is about 0.4 of its atom's shortest bond.", "A label such as Rh2 counts that element's sites, in the structure's order.", "Plain r²SCAN's moments in the antiferromagnetic metals that we tested were about right where the measured ones are large, but 1 to 2 μB too high where those are about 2 μB or less. Plain r²SCAN also gives moments, small or large, to many metals that have no magnetic order."], "caution": "Some of these results are doubtful; see the notes after them.", "structure": {"cell": {"a": 2.667, "c": 7.346}, "sites": [["Ni", "1a", 0, 0, 0], ["Rh", "1b", 0, 0, 0.5], ["Rh", "2h", 0.5, 0.5, 0.2417]], "relaxed_in": "r²SCAN", "starting_structure": "a calculated one from the Alexandria database"}, "values": {"magnetic_order": "antiferromagnetic", "kind_of_order_is_decided_in_this_method": false, "net_moment_μB_per_formula_unit": 0.0, "site_moments_μB": {"Ni": [0.93, -0.93], "Rh2": [0.49, -0.49]}, "list_of_orders": [{"order": "the ground state's order (spins opposed in none of the Ni–Ni pairs at 2.67 Å, none of the Rh2–Rh2 pairs at 3.78 Å and all at 3.80 Å)", "energy_meV_per_magnetic_atom": -0.1}, {"order": "parallel spins (0.7 μB on Ni and 0.2 μB on Rh)", "energy_meV_per_magnetic_atom": 0}, {"order": "spins opposed in none of the Ni–Ni pairs at 2.67 Å, none of the Rh2–Rh2 pairs at 3.78 Å and half at 3.80 Å (0.3 μB on only 2/3 of the Rh)", "energy_meV_per_magnetic_atom": 0.6}]}, "ground_state": {"method": "r²SCAN", "program": "dft", "energy_above_hull_meV_per_atom": 32}, "notes_on_the_results": {"notes": ["By their coarse meshes of k-points, the list's energies can be several meV off.", "Another structure of this formula, one built by analogy with a form of NiIr₃, in space group I4/mmm, lies 16 meV per atom below the crystal.", "The magnetic order is undecided, since the lowest states are too close to rank with confidence. One of them has a net moment of 0.9 μB per formula unit, and the values are for another. Spins are parallel out to 3.77 Å, and opposed in all of the Rh2–Rh2 pairs at 3.79 Å and in none at 4.44 Å. The spins form (001) layers 1.8 to 3.8 Å apart, three up and three down. DFT often gives a metal weak moments that the real one lacks, so this one's may not be real.", "This is the lowest state found from 11 collinear starts. The list's distances and energies, per magnetic atom, are from rougher runs with fewer k-points, on the structure relaxed from parallel spins. With the two compared states relaxed and with the full k-points, this state lies 3.7 meV per magnetic atom below parallel spins. The list leaves out further states, from +5.1 up. The atoms that count as magnetic here are all of the Ni and 2/3 of the Rh."]}}